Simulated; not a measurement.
{"property": "capture of carriers at a defect's level", "host": "monoclinic HfO₂", "formula": "HfO2", "space_group": "P2_1/c", "defect": "Ta on a site of Hf", "symbol": "Ta_Hf", "level": "(0/-1)", "series": ["Capture at the levels of Ta_Hf in monoclinic HfO₂", "Capture at the (0/-1) level of Ta_Hf in monoclinic HfO₂, alone and with a neighbouring defect", "Capture at the (0/-1) level of defects on a site of Hf in monoclinic HfO₂", "Capture at the (0/-1) level of Ta on a cation's site, in several hosts"], "method": "Every value is calculated by DFT, and not measured, in our plane-wave PAW DFT code. Each is under its method's name: the screened hybrid HSE06; DD-r²SCAN, which is r²SCAN with a share of 1/ε∞ = 0.22 of unscreened exact exchange; the middle-range hybrid HISS; or plain r²SCAN, whose gap is too narrow. The cell has 144 sites, on r²SCAN's lattice, with one mean-value k-point and smooth cutoffs centred on 510 eV (HSE06 and HISS) and 540 eV (DD-r²SCAN and r²SCAN). Each charge's start came from a search of many sites, shapes and spins in r²SCAN and HSE06, on an earlier build. HSE06 relaxed those starts. To find two states that a downhill path joins, one charge's structure is then given the other charge and relaxed. Each method relaxed both states at those spins, and followed each along the line through the minima, with closed shells kept unpolarised. Lower electronic states were searched for at both minima's structures, and not at the other points. The points take a looser SCF tolerance than the default, which moved a test's energy by under 0.2 meV. Where the carrier leaves its orbital on the defect, the difference of the two curves is extended as a straight line. Levels have Kumagai and Oba's correction (Phys. Rev. B 89, 195205), and count from that method's own band edges. The ions beyond the cell are added, as a second vibration that a point charge displaces, to the relaxation energies, Huang–Rhys factors, light, barriers and cross-sections. Cross-sections follow Alkauskas, Yan and Van de Walle (Phys. Rev. B 90, 075202), on each method's anharmonic curves. All take HSE06's electron–phonon coupling with the bands within 26 meV of the edge, uncorrected for the cell's charge, and a point charge's Sommerfeld factor at HSE06's harmonic mean mass. That analysis is by our own code. There is no spin–orbit coupling, dispersion term, vibrational entropy or narrowing of the gap by vibrations.", "lab_check": {"result": "This kind missed most of the marks that were set before it was compared with measurements. Only its levels passed. The figures are HSE06's, mostly for Si, Ge and GaN, and no gate oxide or silicon nitride was checked.", "levels": "Passed in HSE06 and DD-r²SCAN, and missed in the other two. 55 of 57 were found, and missed by 0.13 eV on average (10% of the gap), and by up to 0.67. DD-r²SCAN's missed by 0.13, HISS's by 0.18 and r²SCAN's by 0.28. Differences within a host missed by 0.14 eV, which is 90% of their mean size, though those over 0.2 eV had the right sign in 93% of pairs. The only three in oxides (Ga₂O₃ and ZnO) were all about 0.4 eV too shallow (34 to 71% of their depth). HSE06's gaps of GaN and AlN are 8% too narrow, and the other hybrids' 5 to 16% too wide. Oxides' gaps may be further off.", "relaxation_energies": "Missed. 20 were too large by 0.17 eV on average (53% of the measured mean), as an offset and not a factor, and the other hybrids' were larger still. In GaN about 0.07 eV of that comes from how the measured ones are defined. Changes within a host were good to 28%, and those over 0.1 eV had the right sign in 96% of pairs. Ten phonon energies were 37% too low, largely as they leave out the ions beyond the cell.", "light": "Missed. All 16 energies were too low, by 0.45 eV on average (17%; DD-r²SCAN's missed by 12% and HISS's by 11%) and by up to 1.3 in ZnO, though changes over 0.2 eV within a host all had the right sign. Ten widths in GaN were within 11% on average, but their order was unreliable.", "cross_sections": "Missed badly. 30 of 44 got a value. The 16 that release under three times their relaxation energy were off by a median factor of 10, and by up to 10⁵. The other 14 were off by a median factor of about 6,000, and by up to 10¹⁰ or more, nearly all too low, as were all 7 at attractive centres.", "barriers": "Missed. The cross-sections' own had a value for only 11, which missed by 0.02 eV on average, or as much as their size. Of the 16 classical barriers on the curves, 8 were under 0.1 eV, and the rest were 0.12 to 2.3 eV. So a high barrier or a small cross-section here doesn't show that the real capture is slow."}, "known_error": "A random sample, of 69 levels of 25 defects, was repeated in HSE06 in a cell about twice as large, at one k-point. In gaps over 2 eV the levels moved by 0.3% of the gap on average, the relaxation energies by 1.5% of their mean and the barriers by 5% of theirs. In narrower gaps those were 1.3%, 7% and 27%, the last mostly in a few cases. Cross-sections typically moved under twofold, but at worst by over 10⁵ (in Ge). By the later, fuller set of those repeats, about one in nine distances between the minima, and one in seven Huang–Rhys factors, moved by 10% or more. Searching 26 crossings in all coordinates changed their barriers by about 20% of their mean, and lowered 5 by over 0.1 eV. In a small cell, VASP's HSE06 repeated 172 sums of the two relaxation energies to 0.3% of their mean in the wider gaps, and to 0.5% in the narrower. In one more it ended in another electronic state, and was 55% higher. A barrier that rests on an extended curve is rough. Searching 61 defects again, with three times the random moves, found a lower state at 7 of their 183 stable charges (4%).", "definitions": "Q is the mass-weighted distance along the straight line from the higher charge's minimum (x = 0) to the lower's (x = 1). A charge's relaxation energy is its energy at the other's structure above its own minimum. Its phonon energy is from the cell's curvature along Q about that minimum, and its Huang–Rhys factor counts the phonons in its relaxation. A barrier on the curves is the least classical energy at which the two states meet, with the carrier at its band's edge. Tunnelling or a crossing off the line can make a real activation energy far lower, and a repulsive centre's field adds to it. Marcus's is (released − λ)²/4λ, for the mean relaxation energy λ, where the two are within twofold. A capture is inverted if it releases more than the final charge's relaxation energy. Light's energies are vertical ones, between the level and that band's edge. They're given where they lie in the gap and both charges keep the carrier on the defect, and don't show that it glows. A width is at half height, for a Gaussian. It takes one vibration along the line for all those in the cell, and so is narrower than they would give wherever soft and stiff ones both take part. A cross-section is for direct capture by many phonons alone, into one final structure, and is the coefficient over √(3kT/m), with the density-of-states mass. It leaves out capture through excited or hydrogen-like states, other vibrations, Auger capture and light, so a real one can be far larger. The carrier is taken to be in its band, though many oxides trap holes by themselves. A host's atom between the sites, with an empty site beside it, has sometimes just swung aside by about 1 Å, with its bonds whole. A small v is a vacancy.", "notes_with_values_in_HSE06_unless_they_name_another_method": ["In this host HSE06 traps a hole with no defect, about 0.11 eV from its band's edge. So a defect binds one only by as much as its level is deeper than that."], "band_gap_eV": {"HSE06": 5.72, "DD-r²SCAN": 6.58, "HISS": 6.58, "r²SCAN": 4.59}, "level_above_valence_band_eV": {"HSE06": 5.19, "DD-r²SCAN": 5.59, "HISS": 5.85, "r²SCAN": 4.34}, "distance_between_the_minima_u½Å": {"HSE06": 1.53, "DD-r²SCAN": 1.52, "HISS": 1.5, "r²SCAN": 1.44}, "longest_move_of_an_atom_Å": {"HSE06": 0.11, "DD-r²SCAN": 0.11, "HISS": 0.11, "r²SCAN": 0.1}, "part_of_each_relaxation_energy_from_ions_beyond_the_cell_eV": 0.28, "states": [{"charge": 0, "net_spin_μB": 1, "structure_in_HSE06": "One Ta lies on a 7-fold site of Hf, with 7 O at 2.01 to 2.22 Å.", "relaxation_energy_eV": {"HSE06": 0.84, "DD-r²SCAN": 0.9, "HISS": 0.94, "r²SCAN": 0.73}, "phonon_energy_meV": {"HSE06": 45, "DD-r²SCAN": 48, "HISS": 50, "r²SCAN": 42}, "Huang_Rhys_factor": {"HSE06": 16.0, "DD-r²SCAN": 16.0, "HISS": 17.0, "r²SCAN": 14.0}}, {"charge": -1, "net_spin_μB": 2, "structure_in_HSE06": "One Ta lies on a 7-fold site of Hf, with 7 O at 2.09 to 2.26 Å.", "relaxation_is_a_rough_one_from_an_extended_curve_in": "r²SCAN", "relaxation_energy_eV": {"HSE06": 0.74, "DD-r²SCAN": 0.83, "HISS": 0.88, "r²SCAN": 0.61}, "phonon_energy_meV": {"HSE06": 42, "DD-r²SCAN": 46, "HISS": 48, "r²SCAN": 39}, "Huang_Rhys_factor": {"HSE06": 14.0, "DD-r²SCAN": 15.0, "HISS": 16.0, "r²SCAN": 12.0}}], "electron_capture": {"reaction": "Ta_Hf(0) + e⁻ → Ta_Hf(-1)", "centre": "neutral", "energy_released_eV": {"HSE06": 0.53, "DD-r²SCAN": 0.99, "HISS": 0.73, "r²SCAN": 0.25}, "barrier_rests_on_an_extended_curve_in": "DD-r²SCAN", "barrier_on_the_curves_eV": {"HSE06": 0.02, "DD-r²SCAN": 0.01, "HISS": 0.01, "r²SCAN": 0.06}, "Marcus's_barrier_eV": {"HSE06": 0.02, "DD-r²SCAN": 0.0, "HISS": 0.01, "r²SCAN": 0.07}, "emitted_light_eV": {"DD-r²SCAN": 0.16}, "absorbed_light_that_frees_the_carrier_eV": {"HSE06": 1.36, "DD-r²SCAN": 1.89, "HISS": 1.67, "r²SCAN": 0.97}, "direct_multiphonon_cross_section_at_300_K_cm²": {"HSE06": 3.1e-15, "DD-r²SCAN": 4.6e-15, "HISS": 3.8e-15, "r²SCAN": 6.4e-16}, "its_range_among_the_hybrids_in_decades": 0.2, "in_HSE06": {"coupling_eV_per_u½Å": 0.028, "coupling_taken_at": "Ta_Hf(-1)", "Sommerfeld_factor_at_300_K": 1.0, "coefficient_at_300_K_cm³_per_s": 2.9e-08, "cross_section_cm²": {"150 K": 4.5e-15, "450 K": 2.4e-15}, "its_activation_energy_near_300_K_eV": -0.02}}, "hole_capture": {"reaction": "Ta_Hf(-1) + h⁺ → Ta_Hf(0)", "centre": "attractive", "energy_released_eV": {"HSE06": 5.19, "DD-r²SCAN": 5.59, "HISS": 5.85, "r²SCAN": 4.34}, "barrier_rests_on_an_extended_curve_in": "HSE06, DD-r²SCAN, HISS and r²SCAN", "barrier_on_the_curves_eV": {"HSE06": "over 2.5", "DD-r²SCAN": "over 2.5", "HISS": "over 2.5", "r²SCAN": "over 2.5"}, "Marcus's_barrier_eV": {"HSE06": "over 2.5", "DD-r²SCAN": "over 2.5", "HISS": "over 2.5", "r²SCAN": "over 2.5"}, "emitted_light_eV": {"HSE06": 4.36, "DD-r²SCAN": 4.69, "HISS": 4.91, "r²SCAN": 3.61}, "its_width_at_0_K_eV": {"HSE06": 0.52, "DD-r²SCAN": 0.54, "HISS": 0.56, "r²SCAN": 0.49}, "absorbed_light_that_frees_the_carrier_eV": {"DD-r²SCAN": 6.42}, "doubts_on_the_cross_section": "In HSE06 the capture releases over three times its relaxation energy, where one vibration gives far too little, and other routes usually take over. An attractive centre often captures much faster through its hydrogen-like states.", "direct_multiphonon_cross_section_at_300_K_cm²": {"HSE06": "under 1e-24", "DD-r²SCAN": "under 1e-24", "HISS": "under 1e-24", "r²SCAN": "under 1e-24"}, "in_HSE06": {"coupling_eV_per_u½Å": 0.029, "coupling_taken_at": "Ta_Hf(0)", "Sommerfeld_factor_at_300_K": 15.0}}, "agreement_between_methods": {"the_level_lies": {"in the gap's upper half": "HSE06, DD-r²SCAN, HISS and r²SCAN"}, "the_lower_barrier_on_the_curves_is": {"the electron's": "HSE06, DD-r²SCAN, HISS and r²SCAN"}, "the_electron's_capture_is": {"not inverted": "HSE06, HISS and r²SCAN", "inverted": "DD-r²SCAN"}, "the_hole's_capture_is": {"inverted": "HSE06, DD-r²SCAN, HISS and r²SCAN"}, "range_of_λ_among_the_hybrids_as_percent_of_its_mean": 14}, "atoms_in_HSE06": {"orbital_that_takes_the_carrier": "By Löwdin's projections at x = 0.5 and one k-point, which can make like atoms differ, it has 66% on Ta1 (mostly d), and 2% on the half of the atoms that is furthest from the defect.", "bonds_and_near_distances_that_change_most_Å_from_0_to_-1": ["O1–Ta1 2.011 → 2.112", "Hf3–O1 2.074 → 2.001", "O4–Ta1 2.139 → 2.208", "O4–Hf2 2.227 → 2.163", "O5–Ta1 2.142 → 2.203", "Hf1–O7 2.242 → 2.182"], "columns": "atom | place at x = 0, in Å from the defect's middle | move to x = 1, in Å | moments at x = 0 and 1, in μB | Bader charges likewise", "nearest_atoms": ["Ta1 | 0.00 0.00 0.00 | -0.05 0.01 0.00 | 0.70 1.31 | 2.68 2.27", "O1 | 1.17 -1.46 -0.74 | 0.04 -0.06 -0.01 | 0.02 0.06 | -1.34 -1.35", "O2 | 1.68 1.13 0.26 | 0.03 -0.02 -0.01 | 0.03 0.03 | -1.34 -1.35", "O3 | 0.72 -0.61 1.84 | 0.02 -0.04 0.01 | 0.01 0.03 | -1.34 -1.35", "O4 | -1.56 -1.10 0.97 | -0.09 -0.02 0.05 | 0.03 0.05 | -1.40 -1.41", "O5 | -0.58 1.49 -1.43 | -0.04 0.05 -0.05 | 0.03 0.05 | -1.40 -1.41", "O6 | -1.05 1.55 1.19 | -0.02 0.04 0.00 | 0.02 0.04 | -1.40 -1.41", "O7 | -1.11 -1.02 -1.64 | -0.06 -0.03 -0.02 | 0.02 0.04 | -1.40 -1.42", "Hf1 | -2.21 -2.57 -0.45 | 0.03 0.02 0.01 | 0.01 0.05 | 2.77 2.75", "Hf2 | -2.64 0.45 2.16 | 0.01 0.00 0.00 | 0.02 0.03 | 2.77 2.77", "Hf3 | 2.90 -2.57 -0.46 | -0.01 0.00 -0.01 | 0.01 0.03 | 2.77 2.75"]}, "curves_in_HSE06": {"columns": "x | Q in u½Å | the cell's energy in eV above its own minimum, of Ta_Hf(0) | of Ta_Hf(-1). Brackets mark a point that the curve leaves out, as one charge's electrons are changing their state there or before it, and a dash one that wasn't obtained.", "points": ["-2.28 | -3.48 | 2.471 | –", "-1.58 | -2.42 | 1.362 | –", "-1.03 | -1.57 | 0.597 | –", "-0.50 | -0.76 | 0.142 | (0.804)", "0.00 | 0.00 | 0.000 | 0.458", "0.25 | 0.38 | 0.035 | 0.266", "0.50 | 0.76 | 0.139 | 0.121", "0.75 | 1.14 | 0.312 | 0.031", "1.00 | 1.53 | 0.551 | 0.000", "1.54 | 2.34 | 1.284 | 0.145", "2.09 | 3.18 | (2.324) | 0.604", "2.65 | 4.04 | – | 1.401", "3.24 | 4.94 | – | 2.600"]}, "host_crystal": {"primitive_cell_Å": ["5.1136 0.0000 -0.0068", "0.0000 5.1816 0.0000", "-0.8647 0.0000 5.2237"], "supercell_matrix": [[-1, 2, -1], [1, 2, 1], [2, -1, -1]], "nearest_image_Å": 12.4, "means_over_directions_in_r²SCAN": {"optical_permittivity": 4.55, "static_permittivity": 17.6, "mean_longitudinal_optical_phonon_meV": 83}, "masses_of_one_band_and_valley_in_HSE06": {"electron": {"density_of_states": 1.6, "harmonic_mean": 1.3}, "hole": {"density_of_states": 3.1, "harmonic_mean": 2.7}}}, "run_times": ["HSE06 relaxation and search for lower electronic states in our DFT code, 2 runs (144 atoms): 51 to 52 s each on one H200.", "HSE06 relaxation and search for lower electronic states in our DFT code (144 atoms): 39 s on one H100.", "HSE06 in our DFT code: both charges' relaxations, the points of both curves, and the searches for lower electronic states (144 atoms): 302 s on one H200.", "HSE06 relaxation of the perfect supercell, and band edges in the primitive cell, in our DFT code (144 atoms): 19 s on one H200.", "HSE06 electron–phonon couplings with the band edges in our DFT code (144 atoms): 221 s on one H200.", "DD-r²SCAN in our DFT code: both charges' relaxations, the points of both curves, and the searches for lower electronic states (144 atoms): 369 s on one H200.", "DD-r²SCAN relaxation of the perfect supercell, and band edges in the primitive cell, in our DFT code (144 atoms): 17 s on one H200.", "HISS in our DFT code: both charges' relaxations, the points of both curves, and the searches for lower electronic states (144 atoms): 395 s on one H200.", "HISS relaxation of the perfect supercell, and band edges in the primitive cell, in our DFT code (144 atoms): 49 s on one H200.", "r²SCAN in our DFT code: both charges' relaxations, the points of both curves, and the searches for lower electronic states (144 atoms): 1,264 s on 32 vCPUs (Intel Xeon).", "r²SCAN relaxation of the perfect supercell, and band edges in the primitive cell, in our DFT code (144 atoms): 20 s on 32 vCPUs (AMD EPYC)."]}